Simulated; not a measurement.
{"formula": "IrGa2Sn", "space_group": "Cmcm", "property": "relaxed structure and formation energy", "method": {"name": "r²SCAN", "program": "our DFT code", "known_error": "On alloys and other crystals with few anions or none in our tests, it missed measured formation enthalpies by 0.05 eV per atom and volumes by 1.5% on average. Its competing phases and elements may have used any of our builds. Put on one zero, their energies agreed within 0.13 meV per atom in nine of ten, but about one magnetic run in fifty ended in another state."}, "notes": ["A learned potential took the relaxation's first steps, and DFT finished it. No distortion of lower symmetry was looked for, except any that an order of spins or orbitals brings, so the crystal may be unstable against one.", "The values with spin–orbit coupling rest on a further run, with no atom moved. All the others leave it out. In our tests on six compounds, our DFT code and VASP differed by 0.01 eV per atom on average in the coupling's effect on the formation energy.", "The hull is built from a list of measured and predicted phases of these elements, in the same method. Most of those were relaxed by a learned potential and then loosely by DFT, which in a few left the potential's cell as it was.", "In our tests the cohesive energies of 22 transition metals missed by 0.4 eV per atom on average, and a compound carries its elements' errors in proportion.", "The states at the Fermi level are averaged over about 0.1 eV.", "The formation energy is relative to fcc Ir, α-Ga and grey Sn.", "Our list of phases has no other structure of this formula, so none was compared.", "r²SCAN puts grey tin, the reference for Sn, about 0.1 eV per atom too far below white tin, the metal (against the real difference in Mehl et al., arXiv:2010.07168). So a metal's formation energy can be about 0.1 eV too high for each Sn atom, as our fit to measured intermetallics also finds, with a wide scatter. That changes its energy above the hull only where elemental Sn is a competing phase."], "values": {"formation_energy_eV_per_atom": -0.261, "energy_above_hull_meV_per_atom": 115, "cohesive_energy_eV_per_atom": 4.28, "band_gap_eV": 0.0, "states_at_fermi_level_per_eV_per_atom": 0.29, "unenhanced_sommerfeld_coefficient_mJ_per_K2_per_mol_of_atoms": 0.67, "density_g_per_cm3": 10.55, "volume_Å3_per_atom": 17.73, "magnetic_order": "none", "formation_energy_with_spin_orbit_eV_per_atom": -0.248, "band_gap_with_spin_orbit_eV": 0.0, "states_at_fermi_level_with_spin_orbit_per_eV_per_atom": 0.29, "dimensions_of_bonding": 3, "is_polar": false, "nearest_neighbours_Å": {"Ir–Sn": 2.62, "Ga–Ga": 2.63}, "neighbours": {"Ir": "3 Sn (1 at 2.62 and 2 at 2.69 Å) and 6 Ga (4 at 2.66 and 2 at 2.72 Å)", "Ga": "3 Ga (1 at 2.63 and 2 at 2.83 Å), 3 Ir (2 at 2.66 and 1 at 2.72 Å) and 5 Sn (2 at 3.12, 1 at 3.13 and 2 at 3.20 Å)", "Sn": "3 Ir (1 at 2.62 and 2 at 2.69 Å) and 10 Ga (4 at 3.12, 2 at 3.13 and 4 at 3.20 Å)"}, "shortest_distances_of_other_pairs_Å": {"Ir–Ir": 3.79, "Sn–Sn": 3.79}, "lowest_mixture_of_other_formulas": [{"formula": "Ir4Ga9", "space_group": "I4_1/acd", "share_of_atoms": 0.722, "formation_energy_eV_per_atom": -0.486, "structure_is_by_analogy": true}, {"formula": "Sn", "share_of_atoms": 0.194}, {"formula": "IrSn2", "space_group": "Fm-3m", "share_of_atoms": 0.083, "formation_energy_eV_per_atom": -0.298, "structure_is_from": "the Materials Project"}], "energy_above_that_mixture_meV_per_atom": 115}, "structure": {"cell": {"a": 3.793, "b": 9.069, "c": 8.246}, "sites": [["Ir", "4c", 0, 0.2179, 0.25], ["Ga", "8f", 0, 0.3596, 0.5404], ["Sn", "4c", 0, 0.9287, 0.25]], "relaxed_in": "r²SCAN", "before_relaxation": {"source": "a calculated one from the Alexandria database", "space_group": "Cmcm", "cell": {"a": 3.85, "b": 9.179, "c": 8.268}, "sites": [["Ir", "4c", 0, 0.2171, 0.25], ["Ga", "8f", 0, 0.3603, 0.5413], ["Sn", "4c", 0, 0.9274, 0.25]]}}, "notes_on_the_results": {"notes": ["No moments survive from a start with parallel spins."]}, "run_times": {"relaxation_and_ground_state": ["The learned potential PET-MAD, first guess at the structure, which DFT may not use (8 atoms): 15 s on 4 vCPUs (AMD EPYC).", "Our DFT code, r²SCAN single point, 4 runs (8 atoms): from 10 s (240 k-points, light settings) to 18 s (640 k-points) on 4 vCPUs (AMD EPYC), summing to 56 s.", "Our DFT code, r²SCAN relaxation (8 atoms, 320 k-points, 6 steps): 10 s on 16 vCPUs (AMD EPYC).", "Our DFT code, r²SCAN single point with band energies (8 atoms, 384 k-points, bands at 270 k-points): 12 s on 16 vCPUs (AMD EPYC).", "Our DFT code, r²SCAN single point with density of states (8 atoms, 144 k-points, 1,152-point k-mesh for the density of states): 22 s on 4 vCPUs (AMD EPYC).", "Our DFT code, r²SCAN+SOC single point with density of states (8 atoms, 144 k-points, 1,152-point k-mesh for the density of states): 24 s on 16 vCPUs (AMD EPYC).", "Together these used 18 vCPU-minutes."]}}